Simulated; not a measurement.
{"material": "amorphous Sn₇₃Ga₂₇ oxide", "family": "amorphous oxide semiconductors", "design": {"base": "Sn", "second": "Ga", "second_percent": 27, "third": null, "third_percent": 0, "fourth": null, "fourth_percent": 0}, "nominal_atomic_percent": {"Ga": 9.42, "O": 65.1, "Sn": 25.48}, "method": "One cell of this glass, which learned potentials quenched from the melt and DFT then relaxed. One cell's values scatter about the glass's. Springs kept the hot anions from pairing. So fast a quench leaves more disorder than a real glass has, and the composition may really crystallise or unmix. VASP then calculated the cells in r²SCAN+rVV10 at one k-point, without spin. A cell counts as relaxed if no force is over 0.15 eV/Å. A learned potential proposes how the ions follow a strain or a field, and directions in which it slides are pinned. That can leave one cell's modulus a fifth too high. The moduli are Voigt's averages, an upper bound. Neighbours are counted within 1.32 times the cation's usual distance to its three nearest anions, and their means are over the cations. The mean bond length averages each kind of bond's median. The formation energy is from the elements' crystals and molecules, whose runs had their own cutoff and k-meshes, with no correction. The electrons' responses are plain r²SCAN's. ε∞ is from our DFT code, by perturbation theory on a 3×3×3 mesh, with the cells as VASP had relaxed them. The ions' part of κ is VASP's, with Born charges from a finite field at one k-point. The spectrum is VASP's, of independent electrons on a 3×3×3 mesh, with the empty bands raised by HSE06's shift. Tauc's line is fitted where α is 30,000 to 200,000 per cm, and no gap is given where it ends well below the cells' lowest transitions. The index is at 633 nm, from our DFT code's ε∞, with that spectrum's dispersion.", "check_against_measurements": {"summary": "Against measurements on dense films and bulk glasses of oxides and oxynitrides, this method's mean error, and its root-mean-square error in a change, were: density 1% low and 5% (45 cases); Young's modulus 18% low and 21% (29 cases); index 1% high and 3% (34 cases); dielectric constant κ 3% low and 37% (76 cases); Tauc gap 13% low and 23% (31 cases, and 1 with no value). Over amorphous materials of all sorts, they were 1% high and 2% for 50 bond lengths, and 1% high and 13% for 53 coordination numbers. No formation energy or thermal conductivity was compared. Those cases had ε∞ from VASP's finite field at one k-point, so the index and κ with our DFT code's ε∞ haven't been compared with measurements.", "properties": {"density": {"bar": "met", "least_change_taken_as_resolved": "12%"}, "Young's modulus": {"bar": "missed, with an error in a change of 21% (23% among films), against a bar of 11% and 64% for predicting no change", "least_change_taken_as_resolved": "26%"}, "refractive index": {"bar": "missed, with an error in a change of 4.1% among films, against a bar of 3.5% and 19% for predicting no change", "least_change_taken_as_resolved": "7%"}, "dielectric constant κ": {"bar": "missed, with an error in a change of 37% (45% among films), against a bar of 15% and 90% for predicting no change", "least_change_taken_as_resolved": "57%"}, "mean bond length": {"bar": "missed, with an error in a change of 2.7% among films, against a bar of 2% and 22% for predicting no change", "least_change_taken_as_resolved": "4%"}, "mean coordination number": {"bar": "missed, with an error in a change of 13% (15% among films), against a bar of 10% and 69% for predicting no change", "least_change_taken_as_resolved": "17%"}}}, "atoms_in_the_cell": {"Ga": 10, "O": 67, "Sn": 26}, "density_g_per_cm3": 6.441, "youngs_modulus_gpa": 127.823, "mean_coordination": 5.806, "mean_bond_length_angstrom": 2.045, "formation_energy_ev_per_atom": -1.801, "static_dielectric_constant": 14.705, "refractive_index": 2.117, "bulk_modulus_gpa": 107.172, "shear_modulus_gpa": 49.117, "electronic_dielectric_constant": 4.273, "hse06_gap_between_levels_at_gamma_ev": 2.41, "failures": [], "structure_from_the_learned_potential": {"cubic_cell_side_angstrom": 10.8, "positions_angstrom": {"Ga": [[0.559, 8.805, 9.846], [8.941, 10.354, 0.059], [4.938, 5.353, 5.427], [7.513, 3.586, 2.525], [8.287, 9.93, 3.387], [1.474, 5.029, 4.999], [10.075, 1.443, 2.295], [10.496, 2.654, 4.806], [7.363, 7.906, 5.828], [9.336, 3.205, 10.608]], "O": [[3.171, 2.425, 10.294], [8.528, 1.356, 9.896], [4.627, 3.885, 6.494], [5.799, 3.098, 9.434], [0.347, 7.032, 10.355], [5.383, 0.24, 8.718], [1.752, 9.076, 5.378], [7.998, 5.332, 2.771], [9.966, 9.59, 4.262], [9.067, 1.303, 5.264], [7.048, 10.536, 0.33], [8.677, 3.64, 8.907], [5.383, 6.075, 3.797], [2.396, 6.729, 1.266], [5.402, 1.641, 1.121], [8.985, 2.668, 3.142], [4.029, 10.083, 3.052], [2.35, 0.182, 8.89], [0.891, 8.546, 7.96], [9.18, 8.256, 6.642], [6.995, 8.981, 2.408], [3.196, 4.993, 4.337], [7.043, 0.631, 3.311], [2.829, 2.466, 7.615], [4.851, 7.326, 1.695], [7.104, 5.843, 8.971], [10.798, 4.391, 4.023], [6.61, 8.484, 7.491], [2.338, 4.256, 1.638], [4.032, 6.691, 6.507], [10.347, 7.126, 2.546], [9.223, 5.663, 5.95], [2.662, 0.625, 5.446], [1.247, 5.435, 6.865], [10.164, 3.163, 6.658], [3.606, 2.166, 3.494], [10.066, 4.898, 0.29], [6.324, 3.351, 3.897], [7.543, 3.026, 6.705], [6.548, 6.037, 6.444], [4.622, 5.373, 9.331], [7.988, 7.394, 4.178], [9.217, 8.643, 10.133], [2.835, 7.589, 3.564], [7.316, 6.47, 0.589], [7.564, 9.835, 5.29], [7.577, 3.468, 0.651], [4.445, 9.959, 0.559], [0.467, 6.824, 4.992], [0.206, 2.331, 8.99], [7.986, 0.255, 7.508], [5.456, 1.19, 5.829], [2.311, 8.965, 10.517], [0.016, 10.541, 10.319], [4.729, 7.975, 9.5], [9.311, 10.63, 1.89], [5.453, 8.861, 5.203], [9.585, 6.064, 8.43], [4.962, 4.443, 1.361], [1.523, 9.636, 2.426], [10.655, 2.254, 0.747], [3.755, 9.526, 7.189], [2.31, 1.161, 1.408], [1.954, 4.544, 9.293], [0.543, 1.403, 3.641], [1.641, 3.179, 5.555], [0.008, 0.358, 7.056]], "Sn": [[1.074, 3.575, 7.638], [0.671, 8.341, 3.666], [2.356, 0.505, 3.362], [3.617, 8.289, 5.319], [6.723, 7.003, 2.565], [5.919, 10.265, 6.782], [9.491, 5.948, 3.946], [5.437, 6.893, 8.082], [6.447, 1.326, 10.118], [3.901, 9.726, 9.415], [8.087, 4.887, 7.388], [9.061, 1.925, 7.864], [1.291, 5.389, 0.232], [3.204, 8.653, 1.542], [1.331, 1.276, 10.37], [3.706, 5.784, 2.522], [6.251, 4.854, 10.579], [9.343, 10.193, 6.142], [1.81, 10.302, 7.035], [7.163, 1.931, 4.946], [3.689, 2.714, 1.455], [9.12, 6.656, 10.325], [3.594, 2.414, 5.587], [10.677, 6.972, 7.007], [3.892, 3.607, 8.813], [5.75, 10.579, 1.994]]}}, "structure_relaxed_by_dft": {"cubic_cell_side_angstrom": 10.777, "positions_angstrom": {"Ga": [[0.556, 8.792, 9.811], [8.916, 10.333, 0.053], [4.946, 5.333, 5.418], [7.455, 3.567, 2.52], [8.266, 9.895, 3.389], [1.482, 5.025, 4.98], [10.047, 1.438, 2.297], [10.481, 2.654, 4.801], [7.338, 7.88, 5.808], [9.315, 3.192, 10.589]], "O": [[3.173, 2.437, 10.275], [8.516, 1.35, 9.881], [4.611, 3.877, 6.517], [5.786, 3.095, 9.407], [0.352, 7.01, 10.303], [5.37, 0.256, 8.704], [1.758, 9.061, 5.352], [7.954, 5.314, 2.77], [9.964, 9.567, 4.259], [9.057, 1.301, 5.273], [7.021, 10.505, 0.326], [8.653, 3.625, 8.885], [5.37, 6.095, 3.794], [2.382, 6.712, 1.26], [5.396, 1.652, 1.129], [8.945, 2.664, 3.149], [4.02, 10.041, 3.069], [2.346, 0.187, 8.872], [0.886, 8.541, 7.923], [9.159, 8.233, 6.628], [6.961, 8.967, 2.405], [3.214, 4.956, 4.333], [7.022, 0.643, 3.305], [2.815, 2.451, 7.601], [4.836, 7.313, 1.673], [7.084, 5.818, 8.946], [0.008, 4.381, 3.987], [6.599, 8.472, 7.491], [2.328, 4.244, 1.645], [4.023, 6.679, 6.499], [10.332, 7.097, 2.51], [9.2, 5.642, 5.915], [2.65, 0.627, 5.444], [1.258, 5.435, 6.854], [10.135, 3.18, 6.651], [3.598, 2.153, 3.492], [10.037, 4.89, 0.297], [6.275, 3.357, 3.92], [7.519, 3.015, 6.688], [6.542, 6.026, 6.424], [4.599, 5.372, 9.321], [7.993, 7.401, 4.145], [9.185, 8.623, 10.1], [2.821, 7.543, 3.559], [7.306, 6.458, 0.583], [7.553, 9.826, 5.276], [7.548, 3.452, 0.644], [4.413, 9.968, 0.563], [0.469, 6.81, 4.972], [0.207, 2.331, 8.976], [7.967, 0.248, 7.504], [5.437, 1.184, 5.823], [2.314, 8.927, 10.474], [0.017, 10.523, 10.299], [4.746, 7.967, 9.503], [9.286, 10.599, 1.89], [5.464, 8.833, 5.19], [9.558, 6.048, 8.4], [4.962, 4.441, 1.373], [1.519, 9.606, 2.4], [10.644, 2.259, 0.758], [3.76, 9.505, 7.179], [2.312, 1.147, 1.407], [1.946, 4.546, 9.275], [0.542, 1.384, 3.644], [1.635, 3.17, 5.547], [0.01, 0.366, 7.057]], "Sn": [[1.072, 3.577, 7.628], [0.673, 8.315, 3.641], [2.351, 0.487, 3.362], [3.625, 8.269, 5.292], [6.705, 6.996, 2.549], [5.913, 10.247, 6.786], [9.468, 5.927, 3.917], [5.428, 6.885, 8.072], [6.438, 1.33, 10.101], [3.898, 9.707, 9.393], [8.078, 4.866, 7.362], [9.06, 1.909, 7.845], [1.281, 5.377, 0.236], [3.196, 8.627, 1.522], [1.335, 1.277, 10.352], [3.699, 5.775, 2.52], [6.232, 4.844, 10.555], [9.33, 10.167, 6.134], [1.815, 10.285, 7.017], [7.146, 1.926, 4.941], [3.679, 2.706, 1.463], [9.101, 6.641, 10.297], [3.591, 2.412, 5.573], [10.66, 6.956, 6.986], [3.89, 3.604, 8.777], [5.731, 10.565, 1.995]]}}, "run_times": ["r²SCAN response to a field in our DFT code, 4 runs (98 to 103 atoms): 28 to 30 s each on one H100."]}